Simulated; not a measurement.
{"material": "amorphous SiO₂/largely crystalline HfO₂ with an oxide layer of 50% Ce and 50% Te", "family": "dipole layers between amorphous silica and largely crystalline hafnia", "design": {"dopant": "Ce", "codopant": "Te", "share": 50}, "added_cations_1e14_per_cm2": {"Ce": 3.63, "Te": 3.63}, "method": "Learned potentials made this structure. NEP89 quenched the two films, and PET-MAD relaxed them, and then, with every mass set to 25 u, melted the middle of the stack at 5000 K, held it at 3200 K for 4.5 ps, cooled it to 1400 K in 9 ps and then to 100 K, and relaxed it. r²SCAN at 500 eV (PAW, Γ point, dipole correction) then relaxed it for up to 12 steps, towards 0.12 eV/Å. Atoms tagged 0 stayed where the potentials put them, and those tagged 2 moved as one body. The undoped stacks' and crystalline oxides' values were calculated beforehand in the DFT code, with the same PAW files. A threshold shift is the vacuum step of a blank, which is the same stack with a layer of HfO₂, less this stack's.", "check_against_measurements": "This method missed its check: for six elements, differences between mean shifts were 0.32 V off, where 0.25 was allowed and predicting no change gives 0.44. That supports a large change's direction, and not its size. The other quantities are unchecked. No measured shift was compared for Ce. No measured shift was compared for Te.", "limits": "There is no silicon channel, gate metal or fixed charge, and the layer was put at the interface by hand. The potentials have no explicit long-range electrostatics. PET-MAD's energies favour large dipoles more than r²SCAN's do, so it probably exaggerates differences between layers. The slab's free faces can set its gap. The melt's height is fixed by an assumed volume for each oxide, which the added thickness mostly repeats.", "note": "This is one small glass. Its step scatters from glass to glass by 0.6 to 1.2 V, depending on the layer, so only the mean of many is a prediction. A state's shares are as the DFT code divides it among the atoms, and another division would give other shares.", "zero_of_the_shifts": "The blank only adds HfO₂ to HfO₂, which should shift nothing, yet its vacuum step lies 0.26 ± 0.05 V from that of the stack with no layer, for an unknown cause. So the zero of these shifts is unsure by about that much, and those from the blank were mostly more negative than the measured ones.", "threshold_shift_of_all_cells_V": {"mean": -0.607, "standard_error": 0.07, "cells": 121, "mean_from_the_stack_with_no_layer": -0.352}, "r2SCAN": {"vacuum_step_hafnia_less_silica_eV": -1.69, "slab_gap_eV": 1.459, "highest_filled_state_shares": {"O": 0.93, "Si": 0.03, "Hf": 0.0, "Ce": 0.04, "Te": 0.0}, "lowest_empty_state_shares": {"O": 0.04, "Si": 0.0, "Hf": 0.0, "Ce": 0.96, "Te": 0.0}, "threshold_shift_V": 0.072, "largest_force_left_eV_per_angstrom": 0.099, "dopants": {"Ce": {"effective_coordination_number": 5.39, "oxygen_bond_angstrom": 2.245, "share_of_its_oxygens_on_Si": 0.61, "share_of_its_oxygens_on_Hf": 0.39}, "Te": {"effective_coordination_number": 3.0, "oxygen_bond_angstrom": 1.888, "share_of_its_oxygens_on_Si": 0.42, "share_of_its_oxygens_on_Hf": 0.33}}, "Si_O_Si_bridges": 37, "oxygens_on_one_Si": 22, "O_O_bonds": 0}, "structure_from_the_learned_potentials": {"cell_angstrom": [10.5, 10.5, 30.0], "elements": "O O O O O O Si Si O Si Si O Si Si O O O Si O O O O O Si O Si O O O O O O Si O O Si Si Si O Si O O O O Si O O O Si O O Si Si Si O Si O O O Si O Si O O O Si O O O Si O O O Hf O Hf O O Hf O O O O O Hf Hf O O O O O O Hf O Hf O O O O Hf O O O O O O Hf Hf Hf Hf O O Hf O O O Hf Hf O O O Hf O O O Hf Hf Hf O Hf O O O Hf Hf O O Hf O O O O O Hf Ce O O Te O O Ce O O Ce O O O Te O O O Te Ce O O Te O O", "tags": "010010110101110000001111100001100101110110010101000011100010001111111111211221122212122212112112111122211112121122222122212122222121121112112111111111111111111111111111", "positions_angstrom": [[6.141, 8.973, 7.44], [1.078, 6.744, 12.419], [9.391, 1.949, 9.2], [10.166, 5.298, 6.394], [0.866, 7.802, 10.063], [6.963, 2.756, 8.553], [8.326, 3.191, 9.32], [0.371, 10.458, 13.222], [1.742, 6.793, 5.622], [4.763, 8.779, 10.524], [8.683, 5.002, 7.0], [8.787, 0.426, 11.226], [2.816, 3.702, 15.698], [1.035, 2.879, 12.022], [5.403, 3.307, 6.595], [3.148, 7.397, 7.799], [1.824, 9.548, 8.124], [3.17, 6.574, 6.394], [3.683, 3.306, 8.573], [4.172, 9.455, 9.19], [6.33, 8.906, 10.839], [4.562, 7.981, 17.589], [5.183, 5.552, 13.342], [3.368, 3.128, 10.158], [4.312, 7.179, 10.458], [0.199, 6.823, 6.145], [8.494, 9.266, 6.716], [4.538, 7.1, 5.666], [6.724, 8.22, 5.145], [0.684, 1.42, 12.617], [9.188, 2.866, 20.07], [7.877, 6.436, 6.779], [0.592, 8.653, 8.71], [4.209, 1.879, 10.771], [10.077, 9.801, 9.194], [9.036, 0.419, 9.652], [0.32, 7.961, 11.609], [8.518, 3.58, 12.306], [7.638, 0.006, 8.955], [6.577, 5.848, 12.534], [2.096, 3.716, 12.9], [3.407, 5.007, 6.646], [8.854, 4.558, 8.574], [9.214, 8.072, 11.765], [5.357, 8.448, 6.084], [6.77, 7.394, 13.164], [4.016, 9.436, 6.426], [6.828, 2.532, 21.318], [8.147, 7.855, 5.934], [7.968, 3.675, 6.315], [6.979, 1.038, 6.607], [7.304, 10.127, 7.428], [4.371, 0.762, 11.954], [4.986, 5.735, 10.064], [5.63, 9.417, 14.626], [4.506, 4.257, 7.562], [0.11, 7.644, 7.547], [5.345, 5.358, 8.475], [7.893, 4.981, 12.875], [3.329, 9.028, 7.874], [9.567, 7.525, 5.166], [6.842, 2.643, 6.943], [7.865, 3.344, 10.855], [1.296, 10.328, 14.656], [3.984, 9.709, 11.606], [8.241, 2.583, 15.041], [3.905, 4.632, 10.709], [9.375, 10.167, 13.743], [6.352, 5.722, 10.933], [5.344, 6.59, 17.662], [0.954, 9.347, 12.219], [5.771, 0.772, 12.763], [10.485, 3.58, 24.853], [3.506, 9.247, 18.832], [8.701, 5.252, 19.275], [10.483, 10.27, 23.328], [5.233, 9.152, 23.04], [4.199, 3.133, 15.0], [5.346, 6.889, 20.878], [5.232, 6.43, 22.841], [5.234, 3.9, 23.031], [6.981, 3.581, 24.85], [1.845, 0.131, 19.082], [8.733, 9.155, 23.035], [5.454, 1.054, 20.657], [6.983, 5.019, 23.321], [10.486, 6.386, 24.793], [10.481, 1.137, 24.804], [0.032, 0.229, 21.034], [1.732, 9.15, 23.036], [2.331, 5.113, 15.153], [1.682, 5.5, 19.155], [1.732, 7.678, 24.425], [3.591, 10.481, 21.181], [7.041, 0.428, 17.603], [8.734, 3.905, 23.039], [5.792, 3.698, 18.505], [1.859, 2.367, 15.599], [7.058, 1.635, 19.17], [5.527, 3.586, 16.523], [5.241, 1.179, 22.844], [8.733, 6.433, 22.838], [3.48, 8.826, 24.855], [3.311, 3.652, 17.267], [5.217, 10.377, 18.894], [0.132, 3.579, 17.521], [7.294, 3.759, 19.843], [1.733, 2.431, 24.429], [8.731, 6.749, 20.687], [5.232, 7.679, 24.428], [10.473, 7.968, 20.836], [7.006, 10.375, 21.256], [10.485, 5.017, 23.322], [3.484, 6.384, 24.797], [1.738, 6.427, 22.839], [10.481, 8.828, 24.852], [3.483, 10.264, 23.327], [0.114, 9.37, 19.278], [6.982, 6.387, 24.796], [6.983, 8.828, 24.853], [8.734, 1.185, 22.844], [2.011, 1.232, 20.745], [1.735, 3.898, 23.035], [3.3, 1.099, 13.154], [3.484, 3.578, 24.852], [3.484, 5.016, 23.322], [8.732, 7.683, 24.423], [5.235, 2.433, 24.426], [3.486, 1.136, 24.796], [8.557, 1.053, 20.659], [1.729, 1.178, 22.846], [9.202, 7.789, 18.781], [6.988, 6.635, 17.621], [6.983, 10.27, 23.328], [0.032, 4.267, 19.442], [1.454, 2.982, 20.033], [3.862, 2.333, 20.417], [8.734, 2.432, 24.43], [5.0, 5.978, 19.125], [6.908, 5.281, 21.176], [6.988, 1.138, 24.804], [3.68, 7.964, 20.481], [10.111, 3.673, 12.032], [1.786, 6.848, 20.642], [7.681, 9.581, 12.411], [3.598, 7.69, 14.013], [8.205, 1.362, 16.148], [0.21, 2.023, 16.504], [7.041, 7.791, 20.62], [4.994, 5.552, 16.493], [4.302, 0.689, 14.872], [1.793, 2.892, 10.541], [7.272, 3.729, 15.625], [2.775, 5.69, 13.06], [9.858, 2.94, 15.089], [7.503, 9.114, 16.841], [8.931, 0.016, 18.896], [8.519, 7.589, 17.05], [2.912, 9.812, 16.678], [1.724, 8.106, 18.95], [8.063, 2.462, 13.424], [5.36, 7.526, 14.634], [3.477, 4.138, 19.378], [3.457, 5.424, 21.202], [0.023, 5.399, 21.186], [1.511, 8.849, 15.866], [0.078, 9.258, 17.029], [5.597, 1.436, 16.539]]}, "structure_after_r2SCAN": {"cell_angstrom": [10.5, 10.5, 30.0], "elements": "O O O O O O Si Si O Si Si O Si Si O O O Si O O O O O Si O Si O O O O O O Si O O Si Si Si O Si O O O O Si O O O Si O O Si Si Si O Si O O O Si O Si O O O Si O O O Si O O O Hf O Hf O O Hf O O O O O Hf Hf O O O O O O Hf O Hf O O O O Hf O O O O O O Hf Hf Hf Hf O O Hf O O O Hf Hf O O O Hf O O O Hf Hf Hf O Hf O O O Hf Hf O O Hf O O O O O Hf Ce O O Te O O Ce O O Ce O O O Te O O O Te Ce O O Te O O", "tags": "010010110101110000001111100001100101110110010101000011100010001111111111211221122212122212112112111122211112121122222122212122222121121112112111111111111111111111111111", "positions_angstrom": [[6.141, 8.973, 7.44], [1.328, 6.805, 12.441], [9.391, 1.949, 9.2], [10.166, 5.298, 6.394], [0.945, 7.811, 10.05], [6.963, 2.756, 8.553], [8.336, 3.187, 9.32], [0.611, 10.482, 13.236], [1.742, 6.793, 5.622], [4.883, 8.836, 10.508], [8.683, 5.002, 7.0], [8.869, 0.448, 11.227], [3.554, 3.786, 15.74], [1.213, 2.926, 12.061], [5.403, 3.307, 6.595], [3.148, 7.397, 7.799], [1.824, 9.548, 8.124], [3.17, 6.574, 6.394], [3.683, 3.306, 8.573], [4.172, 9.455, 9.19], [6.447, 8.925, 10.819], [5.449, 8.166, 17.617], [5.373, 5.52, 13.263], [3.499, 3.158, 10.177], [4.424, 7.218, 10.483], [0.199, 6.823, 6.145], [8.494, 9.266, 6.716], [4.538, 7.1, 5.666], [6.724, 8.22, 5.145], [0.92, 1.453, 12.644], [10.095, 3.11, 20.086], [7.877, 6.436, 6.779], [0.592, 8.653, 8.71], [4.398, 1.96, 10.808], [10.077, 9.801, 9.194], [9.042, 0.423, 9.644], [0.52, 7.981, 11.626], [8.713, 3.586, 12.286], [7.638, 0.006, 8.955], [6.742, 5.825, 12.446], [2.231, 3.821, 12.938], [3.407, 5.007, 6.646], [8.854, 4.558, 8.574], [9.424, 8.042, 11.841], [5.357, 8.448, 6.084], [6.968, 7.356, 13.079], [4.016, 9.436, 6.426], [7.754, 2.796, 21.314], [8.147, 7.855, 5.934], [7.968, 3.675, 6.315], [6.979, 1.038, 6.607], [7.304, 10.127, 7.428], [4.588, 0.835, 11.975], [5.077, 5.777, 10.054], [6.214, 9.428, 14.546], [4.506, 4.257, 7.562], [0.11, 7.644, 7.547], [5.345, 5.358, 8.475], [8.067, 4.988, 12.812], [3.329, 9.028, 7.874], [9.567, 7.525, 5.166], [6.842, 2.643, 6.943], [7.959, 3.296, 10.89], [1.595, 10.391, 14.627], [4.166, 9.814, 11.604], [8.93, 2.755, 15.087], [4.022, 4.665, 10.72], [9.622, 10.185, 13.75], [6.491, 5.725, 10.846], [6.261, 6.778, 17.663], [1.158, 9.385, 12.192], [6.051, 0.842, 12.704], [11.448, 3.812, 24.857], [4.392, 9.418, 18.857], [9.618, 5.47, 19.246], [11.446, 10.503, 23.331], [6.196, 9.384, 23.044], [4.942, 3.253, 15.016], [6.31, 7.124, 20.891], [6.196, 6.662, 22.845], [6.197, 4.133, 23.035], [7.944, 3.813, 24.854], [2.782, 0.322, 19.084], [9.696, 9.388, 23.038], [6.373, 1.317, 20.671], [7.946, 5.251, 23.325], [11.448, 6.619, 24.796], [11.444, 1.369, 24.808], [0.985, 0.454, 21.052], [2.695, 9.383, 23.04], [3.025, 5.18, 15.195], [2.606, 5.705, 19.133], [2.695, 7.91, 24.428], [4.537, 10.704, 21.183], [7.823, 0.611, 17.661], [9.697, 4.138, 23.042], [6.594, 3.804, 18.548], [2.591, 2.461, 15.615], [7.996, 1.862, 19.176], [6.278, 3.7, 16.569], [6.204, 1.412, 22.847], [9.696, 6.665, 22.842], [4.443, 9.059, 24.859], [4.09, 3.708, 17.294], [6.089, 10.619, 18.901], [0.893, 3.729, 17.486], [8.2, 3.99, 19.819], [2.696, 2.664, 24.433], [9.659, 6.953, 20.676], [6.195, 7.912, 24.431], [11.398, 8.175, 20.85], [7.931, 10.638, 21.264], [11.448, 5.249, 23.325], [4.447, 6.616, 24.8], [2.7, 6.66, 22.842], [11.444, 9.06, 24.855], [4.446, 10.497, 23.33], [1.019, 9.579, 19.297], [7.945, 6.619, 24.799], [7.946, 9.061, 24.857], [9.697, 1.417, 22.847], [2.95, 1.448, 20.741], [2.698, 4.131, 23.038], [3.68, 1.188, 13.293], [4.447, 3.81, 24.856], [4.447, 5.249, 23.326], [9.695, 7.915, 24.427], [6.198, 2.665, 24.429], [4.449, 1.368, 24.8], [9.502, 1.288, 20.668], [2.692, 1.41, 22.85], [10.058, 7.998, 18.788], [7.883, 6.833, 17.427], [7.946, 10.503, 23.332], [0.949, 4.46, 19.399], [2.373, 3.167, 19.949], [4.764, 2.598, 20.52], [9.696, 2.665, 24.434], [6.061, 6.178, 19.16], [7.882, 5.515, 21.187], [7.95, 1.37, 24.808], [4.626, 8.176, 20.472], [10.288, 3.702, 11.958], [2.694, 7.037, 20.643], [7.892, 9.539, 12.43], [3.972, 7.852, 13.916], [8.98, 1.569, 16.22], [0.909, 2.177, 16.464], [7.99, 8.034, 20.631], [5.763, 5.665, 16.625], [5.032, 0.872, 14.823], [1.953, 2.9, 10.59], [8.035, 3.934, 15.723], [3.052, 5.749, 13.048], [10.553, 3.08, 15.027], [8.357, 9.344, 16.883], [9.851, 0.22, 18.95], [9.422, 7.857, 17.031], [3.652, 9.956, 16.461], [2.638, 8.299, 18.965], [8.478, 2.54, 13.536], [5.69, 7.599, 14.587], [4.396, 4.36, 19.374], [4.395, 5.65, 21.193], [0.977, 5.6, 21.165], [2.188, 9.008, 15.779], [0.902, 9.434, 17.094], [6.384, 1.561, 16.512]]}, "run_times": ["melt and quench of 2 cells with the learned potential PET-MAD, 64 runs (168 atoms): 3,313 to 7,117 s each on 4 vCPUs (AMD EPYC).", "r²SCAN relaxation, 127 runs (168 atoms): 425 to 18,325 s each on 16 vCPUs (AMD EPYC, Intel Xeon).", "HSE06 single point, 4 runs (168 atoms): 764 to 3,109 s each on 16 vCPUs (AMD EPYC, Intel Xeon)."]}